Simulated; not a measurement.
{"formula": "IrS2", "space_group": "Pnma", "property": "point defect", "of": {"defect": "Br on S's site", "site": ["S", "4c", 0.4914, 0.25, 0.723]}, "method": {"name": "HSE06 supercell at one k-point, with the atoms held where r²SCAN left them after a search in PBEsol, and corrected for its size", "program": "VASP 6.6.1, with our DFT code for the band gap and the permittivities, and pydefect 0.10.1 for the correction", "known_error": "Twenty donors' levels were 0.13 eV from measured ones on average, but the eight deeper than 0.1 eV were 0.3 off and the worst 1.2."}, "notes": ["VASP then ran HSE06 on three of the defect's structures and on the perfect cell, with the atoms held. Those are the states that were stable in r²SCAN or might become so, and the hybrid hasn't tested any other charge. The valence-band top is the perfect cell's highest level, moved by r²SCAN's step from its k-point to the true top, and the gap of 1.1 eV is HSE06's by our DFT code. These values leave out spin–orbit coupling, which hardly changes the ground state's gap.", "Only the nearest neighbours are listed, so longer bonds may be left out.", "A shallow level's depth isn't the hybrid's own, since the model takes its mass and permittivity from the study in r²SCAN."], "caution": "Some of these results are doubtful; see the notes after them.", "values": {"host_band_gap_eV": 1.13, "stable_charges": [1, 0], "further_charges_may_be_stable": true, "transition_levels": [{"charges": "+1/0", "above_valence_band_eV": 1.08, "below_conduction_band_eV": 0.06, "kind": "shallow donor"}]}, "structure": {"cell": {"a": 19.949, "b": 3.58, "c": 5.655}, "sites": [["Ir", "4c", 0.0773, 0.25, 0.0733], ["Ir", "4c", 0.3038, 0.25, 0.0588], ["S", "4c", 0.1237, 0.25, 0.4531], ["S", "4c", 0.2633, 0.25, 0.6792], ["S", "4c", 0.3591, 0.25, 0.4366], ["S", "4c", 0.4914, 0.25, 0.723]], "relaxed_in": "r²SCAN", "starting_structure": "a measured one from the Crystallography Open Database"}, "ground_state": {"method": "r²SCAN", "program": "our DFT code", "energy_above_hull_meV_per_atom": 0, "magnetic_order": "none"}, "notes_on_the_results": {"notes": ["Charges from +1 to −1 were calculated, in a supercell of 96 atoms whose images lie 9.1 Å apart. There, at one mean-value k-point, away from Γ, VASP relaxed twelve defect structures with PBEsol, and then, with r²SCAN, the best at each charge that the defect held. A relaxation stops, often at its first step in the second functional, once it is predicted to gain under 4 meV more in the first or 8 meV in the second, and that gain is counted. One that runs out of steps may have up to 50 meV left. The size correction (after Kumagai and Oba) uses a static permittivity of 14.5 to 18.8 by axis. Of three sites it is on the one that is lowest at a charge of +1, by 1.31 and 1.45 eV in PBEsol. Its other charges were started only there, and on another site its levels may differ. Of the four sites that S has, only three were calculated.", "As the Fermi level rises through the gap, the defect's charge goes from +1 to 0. (+1/0) is shallow: no deeper state of its electron was found, and a hydrogen-like model with a calculated band mass of 1.1 free-electron masses binds it by roughly 0.058 eV. No negative state was found to be stable in the gap (though the crossing (+1/−1) lies only 0.20 eV inside the conduction band).", "Counting from the valence-band top, the study from r²SCAN's energies, in the same gap, has (+1/0) shallow, about 0.058 eV from the conduction-band bottom by a hydrogen-like model.", "At a charge of +1, it has 3 Ir at 2.55 to 2.59 Å and 1 S at 3.07 Å, where S had 3 Ir at 2.40 Å and 1 S at 3.21 Å.", "In HSE06 some of the charge is in a band at a charge of 0, so that state is left out.", "This method can miss carriers that trap themselves on low-spin Co in its oxides, so it may miss one on Ir here, and a shallow level may in truth be deep. At a charge of −1 the extra electrons spread widely from each of the search's usual starting structures that settled in PBEsol, whose conduction band lies too low. So four distorted starting structures were relaxed again at a k-point where that band lies 0.09 eV higher. None gave a settled structure with those electrons localised in the gap. A DX centre isn't ruled out.", "These further numbers aren't settled. A state at a charge of 0 isn't counted, since some of the charge is in a band. If it is counted, then by HSE06's own states, at +1, 0 and −1, (+1/0) lies 0.17 eV inside the conduction band. The energy of so spread an electron depends on the cell. At its one k-point, the perfect crystal's lowest empty level lies 0.27 eV above the conduction-band bottom, and the electron gains up to 0.08 eV by exchange with itself.", "The remaining notes are on the crystal's structure and ground state.", "Only estimates put some other structures of this formula higher, so one may still be lower. They rest partly on stored DFT results in our DFT code's r²SCAN, and partly on a structure that a learned potential relaxed, and DFT didn't.", "At its size, the gap in r²SCAN is typically 20 to 40% too narrow, by our tests, and can be under half the real one."]}, "run_times": {"this_property": ["Our DFT code, r²SCAN single point (24 atoms, 24 k-points): 14 s on 4 vCPUs (AMD EPYC).", "Our DFT code, HSE06 single point with band energies (24 atoms, 42 k-points, bands at 4 k-points): 3.2 min on 32 vCPUs (AMD EPYC).", "Our DFT code, r²SCAN single point with band energies (24 atoms, 80 k-points, bands at 4 k-points): 9 s on 16 vCPUs (AMD EPYC).", "Our DFT code, r²SCAN DFPT Γ-point phonons, permittivity and Born charges with their ground state (24 atoms, 96 k-points, further k-points of its own for the field's response): 4.4 min on 16 vCPUs (AMD EPYC).", "pydefect, finite-size charge corrections, 14 runs: 2 to 3 s each on 4 vCPUs, summing to 31 s.", "Its runs, timed or not, include those on the perfect crystal, and the semilocal search for the defect's structures."]}}